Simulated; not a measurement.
{"formula": "ScAgZn", "space_group": "P6_3/mmc", "property": "electric field gradients and quadrupole couplings", "method": {"name": "r²SCAN", "program": "dft", "known_error": "In our tests on 74 crystals, 83 quadrupole couplings of various elements lay typically 10% from the measured ones, and within 25% four times in five, though small ones can be far off."}, "notes": ["The gradients are for atoms at rest. Vzz is the tensor's principal value of largest size. A coupling is the size of eQVzz/h, for the isotope's tabulated quadrupole moment Q (Stone, IAEA, INDC(NDS)-0833, 2021)."], "caution": "Some of these results are doubtful; see the notes after them.", "structure": {"cell": {"a": 4.5, "c": 6.177}, "sites": [["Sc", "2a", 0, 0, 0], ["Ag", "2c", "1/3", "2/3", 0.25], ["Zn", "2d", "1/3", "2/3", 0.75]], "relaxed_in": "r²SCAN", "starting_structure": "a calculated one from the Alexandria database"}, "values": {"sites": {"Sc": {"Vzz_1e21_V_per_m2": -0.82, "asymmetry": 0.0, "Vzz_axis": "along c (towards a neighbouring Sc)", "isotope": "45Sc", "quadrupole_coupling_size_MHz": 4.38, "highest_NQR_line_MHz": 0.938}, "Ag": {"Vzz_1e21_V_per_m2": 14.5, "asymmetry": 0.0}, "Zn": {"Vzz_1e21_V_per_m2": 9.19, "asymmetry": 0.0, "isotope": "67Zn", "quadrupole_coupling_size_MHz": 27.1, "highest_NQR_line_MHz": 8.14}}}, "ground_state": {"method": "r²SCAN", "program": "dft", "energy_above_hull_meV_per_atom": 63, "magnetic_order": "none"}, "notes_on_the_results": {"notes": ["At Ag and Zn, a coarser mesh of k-points may change the gradient by up to a quarter, or by 0.04 × 10²¹ V/m² where it is small."]}, "run_times": {"this_property": ["r²SCAN single point with electric field gradients, 2 runs (6 atoms): 18 s (2,156 k-points) and 26 s (4,212 k-points) on 4 vCPUs (AMD EPYC)."]}}